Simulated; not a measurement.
{"formula": "RbK4H5", "space_group": "C2/m", "property": "spin–orbit splittings at the band edges", "method": {"name": "r²SCAN with spin–orbit coupling", "program": "dft", "known_error": "In our tests on 11 semiconductors with no atom heavier than tellurium, r²SCAN's split-off energies were typically 5% under the measured ones (in Carrier and Wei, arXiv:cond-mat/0403409), while its gaps are usually too narrow, and its spin splittings have had only one test against measurement (Sakano et al., arXiv:1205.3005)."}, "notes": ["The bands, and so the gap, were made self-consistent with spin–orbit coupling, with no atom moved.", "The crystal has an inversion, which with time reversal keeps every level twofold, so no band's spins are split.", "Coordinates of k are in the reciprocal axes of the conventional cell.", "The remaining notes are on the crystal's structure and ground state.", "The gap in r²SCAN is typically 20 to 30% too narrow, by our tests."], "values": {"r²SCAN_gap_without_the_coupling_eV": 3.72, "r²SCAN_gap_with_the_coupling_eV": 3.72, "valence_top_at": "zone-boundary point k = (0, 0, 0.5)", "conduction_bottom_at": "zone-boundary point k = (0.5, 0.5, −0.5)", "valence_spin_splitting_meV": 0, "valence_spin_splitting_coefficient_α_eV_Å": 0, "conduction_spin_splitting_meV": 0, "conduction_spin_splitting_coefficient_α_eV_Å": 0}, "structure": {"cell": {"a": 13.44, "b": 4.047, "c": 9.935, "beta": 119.48}, "sites": [["Rb", "2a", 0, 0, 0], ["K", "4i", 0.1994, 0, 0.7974], ["K", "4i", 0.3998, 0, 0.5968], ["H", "2c", 0, 0, 0.5], ["H", "4i", 0.203, 0, 0.3066], ["H", "4i", 0.3954, 0, 0.106]], "relaxed_in": "r²SCAN", "starting_structure": "a calculated one from the Alexandria database"}, "ground_state": {"method": "r²SCAN", "program": "dft", "energy_above_hull_meV_per_atom": 3, "magnetic_order": "none"}, "notes_on_the_results": {"notes": ["Without the coupling, the valence edge at the zone-boundary point k = (0, 0, 0.5) has three levels within 263 meV. With it, the second pair of levels there lies 148 meV lower than the first, and the third 263 meV lower. The closest fit to one threefold level has a split-off energy of 9.4 meV. That doesn't count as a value, since unrelated levels can fit so small an energy by chance.", "Without the coupling, the conduction edge isn't a threefold level that lies clear of the other bands, so it gets no split-off energy."]}, "run_times": {"this_property": ["r²SCAN+SOC single point with band energies (10 atoms, 48 k-points, with a search for the band edges over many further k-points): 8 s on 16 vCPUs (AMD EPYC)."]}}